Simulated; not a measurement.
{"material": "amorphous SiO₂/largely crystalline HfO₂ with an oxide layer of 75% Al and 25% Eu", "family": "dipole layers between amorphous silica and largely crystalline hafnia", "design": {"dopant": "Eu", "codopant": "Al", "share": 75}, "added_cations_1e14_per_cm2": {"Al": 5.44, "Eu": 1.81}, "method": "Learned potentials made this structure. NEP89 quenched the two films, and PET-MAD relaxed them, and then, with every mass set to 25 u, melted the middle of the stack at 5000 K, held it at 3200 K for 4.5 ps, cooled it to 1400 K in 9 ps and then to 100 K, and relaxed it. r²SCAN in VASP at 420 eV (PAW, Γ point, dipole correction) then relaxed it for up to 12 steps, towards 0.12 eV/Å. Atoms tagged 0 stayed where the potentials put them, and those tagged 2 moved as one body. A threshold shift is the vacuum step of a blank, which is the same stack with a layer of HfO₂, less this stack's. The learned potential is poor for open 4f shells, so it melted Y in place of Eu, and only the DFT relaxation tells the two apart. There Eu is trivalent, with its 4f electrons held in the core, so their levels are left out of the gap. Our DFT code has no PAW file of Eu, Gd or Yb with 4f in the core, so VASP calculated these cells. The undoped ones are our DFT code's.", "check_against_measurements": "This method missed its check: for six elements, differences between mean shifts were 0.32 V off, where 0.25 was allowed and predicting no change gives 0.44. That supports a large change's direction, and not its size. The other quantities are unchecked. Measured with Al alone, in other stacks: +40 mV for each 10¹⁴/cm² (Suarez-Segovia et al., IEEE Electron Device Letters), and +0.12 V for 0.56 nm of its oxide (Zheng et al., IEEE Transactions on Electron Devices, 2022). No measured shift was compared for Eu.", "limits": "There is no silicon channel, gate metal or fixed charge, and the layer was put at the interface by hand. The potentials have no explicit long-range electrostatics. PET-MAD's energies favour large dipoles more than r²SCAN's do, so it probably exaggerates differences between layers. The slab's free faces can set its gap. The melt's height is fixed by an assumed volume for each oxide, which the added thickness mostly repeats.", "note": "This is one small glass. Its step scatters from glass to glass by 0.6 to 1.2 V, depending on the layer, so only the mean of many is a prediction. A state's shares are of its weight inside VASP's PAW spheres, and another division would give other shares.", "zero_of_the_shifts": "The blank only adds HfO₂ to HfO₂, which should shift nothing, yet its vacuum step lies 0.26 ± 0.05 V from that of the stack with no layer, for an unknown cause. So the zero of these shifts is unsure by about that much, and those from the blank were mostly more negative than the measured ones.", "threshold_shift_of_all_cells_V": {"mean": 0.061, "standard_error": 0.088, "cells": 125, "mean_from_the_stack_with_no_layer": 0.329}, "r2SCAN": {"vacuum_step_hafnia_less_silica_eV": -4.91, "slab_gap_eV": 1.253, "highest_filled_state_shares": {"O": 0.99, "Si": 0.01, "Hf": 0.0, "Al": 0.0, "Eu": 0.0}, "lowest_empty_state_shares": {"O": 0.15, "Si": 0.0, "Hf": 0.85, "Al": 0.0, "Eu": 0.0}, "threshold_shift_V": 3.614, "largest_force_left_eV_per_angstrom": 2.101, "dopants": {"Al": {"effective_coordination_number": 4.15, "oxygen_bond_angstrom": 1.79, "share_of_its_oxygens_on_Si": 0.38, "share_of_its_oxygens_on_Hf": 0.62}, "Eu": {"effective_coordination_number": 4.66, "oxygen_bond_angstrom": 2.273, "share_of_its_oxygens_on_Si": 0.73, "share_of_its_oxygens_on_Hf": 0.27}}, "Si_O_Si_bridges": 41, "oxygens_on_one_Si": 15, "O_O_bonds": 0}, "structure_from_the_learned_potentials": {"cell_angstrom": [10.5, 10.5, 29.0], "elements": "O O Si O O O O Si O O O Si O O O Si O Si Si O O O O O O O Si O Si Si O O O Si O O Si O Si O Si O O O O Si O O Si O Si O O O O Si O O Si O O Si Si O O Si Si O Si Si O O O O Hf O O O O O O O O O Hf Hf O Hf Hf O O Hf O Hf O O O Hf O Hf Hf O O O O O O Hf Hf O O O Hf Hf O O Hf O Hf O O Hf O O O Hf O O O O Hf Hf O Hf O O O Hf O O O O Hf Hf Al O O O O Al O Eu O O Eu O Al Al Al O O O Al O", "tags": "10001001100001100100101100100110101011111001100111110011100001001111001122121112221222121112211211212121222122111212121122221221111222112111212111111111111111111111", "positions_angstrom": [[6.368, 8.539, 10.221], [10.329, 9.98, 5.623], [3.38, 1.358, 6.326], [6.757, 5.049, 8.52], [0.679, 9.247, 10.09], [6.169, 8.656, 5.823], [4.841, 9.188, 8.005], [3.61, 8.659, 15.818], [10.029, 9.418, 15.943], [3.032, 5.545, 5.398], [8.821, 7.913, 5.699], [7.364, 7.682, 6.366], [7.902, 3.769, 6.551], [9.114, 9.974, 12.795], [2.731, 2.46, 10.339], [0.332, 0.782, 6.441], [10.494, 8.426, 7.731], [4.016, 2.184, 9.398], [10.331, 9.633, 8.82], [9.469, 2.91, 8.547], [9.222, 4.541, 10.7], [4.723, 3.605, 9.147], [4.605, 6.468, 9.187], [5.068, 1.334, 10.4], [10.488, 4.592, 6.843], [1.016, 7.548, 5.432], [10.18, 3.573, 9.836], [3.54, 8.05, 6.06], [9.413, 3.357, 6.986], [6.196, 8.011, 14.369], [7.928, 5.673, 12.561], [0.295, 0.471, 8.045], [0.181, 2.31, 10.711], [10.304, 8.426, 6.101], [4.771, 8.69, 14.747], [1.853, 0.997, 6.005], [3.044, 9.681, 11.894], [6.748, 0.817, 12.645], [4.676, 3.544, 13.923], [5.926, 7.239, 12.987], [1.613, 1.975, 11.398], [9.912, 2.078, 6.119], [6.963, 6.157, 6.062], [5.768, 5.161, 11.076], [0.878, 4.559, 9.314], [3.625, 4.202, 6.164], [1.872, 6.428, 7.563], [2.229, 8.746, 12.916], [7.759, 8.314, 9.478], [4.318, 10.465, 12.59], [5.389, 5.1, 9.445], [3.586, 8.942, 10.593], [3.558, 1.579, 7.933], [3.666, 2.724, 5.474], [5.747, 4.794, 13.698], [5.264, 1.124, 12.009], [2.547, 9.875, 16.053], [4.324, 0.111, 5.859], [2.386, 6.914, 6.079], [5.187, 4.408, 6.531], [7.48, 7.823, 7.966], [7.911, 0.112, 13.566], [4.714, 9.126, 6.404], [2.556, 3.998, 7.387], [1.907, 0.419, 11.709], [9.09, 6.008, 11.392], [6.332, 5.752, 12.436], [1.563, 2.817, 12.779], [6.7, 4.818, 6.908], [1.29, 4.928, 7.799], [10.335, 6.605, 12.165], [8.746, 9.614, 9.321], [6.388, 5.676, 23.538], [1.138, 8.43, 21.777], [0.857, 8.176, 16.658], [1.13, 5.703, 21.586], [1.531, 6.082, 17.532], [3.193, 4.135, 14.4], [9.814, 6.919, 16.43], [4.642, 8.432, 21.766], [4.641, 0.457, 21.581], [6.389, 0.426, 23.533], [7.271, 9.264, 14.485], [2.886, 5.678, 23.532], [9.891, 9.55, 22.075], [8.136, 1.713, 23.17], [8.196, 7.98, 18.37], [8.137, 6.962, 23.168], [1.437, 6.486, 19.558], [2.63, 4.616, 19.843], [3.404, 6.992, 19.54], [4.638, 1.715, 23.164], [4.637, 3.181, 21.775], [4.615, 5.298, 19.324], [6.901, 7.06, 15.537], [9.888, 8.115, 23.602], [2.471, 7.46, 15.442], [7.931, 6.3, 19.362], [6.386, 8.118, 23.589], [4.673, 8.604, 19.048], [4.638, 6.967, 23.159], [6.386, 3.251, 17.358], [6.386, 2.867, 23.599], [10.0, 5.826, 19.38], [1.134, 3.178, 21.774], [9.885, 5.673, 23.538], [8.144, 8.427, 21.777], [10.175, 4.842, 17.242], [9.883, 4.297, 22.068], [9.885, 2.865, 23.595], [6.34, 9.551, 19.956], [1.083, 8.402, 18.641], [7.959, 0.2, 19.286], [2.885, 4.298, 22.068], [8.119, 5.09, 17.798], [2.891, 8.117, 23.589], [9.402, 1.418, 16.435], [9.891, 0.425, 23.547], [8.309, 8.459, 16.446], [3.048, 9.633, 19.997], [2.886, 2.866, 23.595], [2.891, 9.55, 22.064], [8.144, 0.451, 21.59], [4.639, 5.702, 21.582], [6.504, 1.694, 19.696], [1.136, 1.714, 23.167], [2.892, 0.426, 23.531], [5.912, 6.859, 19.159], [4.21, 8.083, 17.187], [6.563, 4.465, 19.889], [2.695, 5.518, 15.929], [6.388, 4.298, 22.069], [8.134, 3.174, 21.775], [1.135, 6.964, 23.166], [9.092, 3.456, 16.093], [3.001, 2.369, 16.926], [8.135, 5.701, 21.586], [1.198, 10.423, 19.439], [0.98, 4.61, 15.471], [8.681, 2.042, 18.475], [1.134, 0.455, 21.586], [9.794, 10.001, 19.96], [6.395, 9.55, 22.064], [4.512, 1.189, 19.638], [1.426, 3.225, 14.401], [5.27, 2.997, 15.315], [4.721, 2.54, 12.704], [2.424, 1.604, 19.589], [4.187, 4.959, 17.17], [1.956, 1.027, 16.427], [4.314, 3.123, 18.857], [7.155, 4.467, 15.76], [8.347, 1.117, 14.794], [8.078, 10.366, 17.289], [0.238, 8.736, 12.039], [0.821, 1.825, 15.349], [4.652, 3.117, 17.009], [2.377, 3.114, 18.7], [7.246, 3.079, 18.846], [4.658, 0.003, 18.165], [8.556, 7.136, 10.343], [0.77, 3.546, 18.165], [4.77, 8.265, 9.486], [0.71, 0.623, 17.638]]}, "structure_after_r2SCAN": {"cell_angstrom": [10.5, 10.5, 29.0], "elements": "O O Si O O O O Si O O O Si O O O Si O Si Si O O O O O O O Si O Si Si O O O Si O O Si O Si O Si O O O O Si O O Si O Si O O O O Si O O Si O O Si Si O O Si Si O Si Si O O O O Hf O O O O O O O O O Hf Hf O Hf Hf O O Hf O Hf O O O Hf O Hf Hf O O O O O O Hf Hf O O O Hf Hf O O Hf O Hf O O Hf O O O Hf O O O O Hf Hf O Hf O O O Hf O O O O Hf Hf Al O O O O Al O Eu O O Eu O Al Al Al O O O Al O", "tags": "10001001100001100100101100100110101011111001100111110011100001001111001122121112221222121112211211212121222122111212121122221221111222112111212111111111111111111111", "positions_angstrom": [[6.404, 8.541, 10.217], [10.329, 9.98, 5.623], [3.38, 1.358, 6.326], [6.757, 5.049, 8.52], [0.744, 9.227, 10.062], [6.169, 8.656, 5.823], [4.841, 9.188, 8.005], [3.399, 8.579, 14.898], [10.184, 9.311, 15.488], [3.032, 5.545, 5.398], [8.821, 7.913, 5.699], [7.364, 7.682, 6.366], [7.902, 3.769, 6.551], [9.445, 10.124, 12.562], [2.892, 2.231, 10.346], [0.332, 0.782, 6.441], [10.494, 8.426, 7.731], [4.128, 2.142, 9.318], [10.331, 9.633, 8.82], [9.469, 2.91, 8.547], [9.441, 4.453, 10.878], [4.723, 3.605, 9.147], [4.585, 6.474, 9.209], [5.329, 1.283, 10.118], [10.488, 4.592, 6.843], [1.016, 7.548, 5.432], [10.249, 3.498, 9.832], [3.54, 8.05, 6.06], [9.413, 3.357, 6.986], [6.37, 8.147, 13.99], [7.996, 5.533, 12.641], [0.295, 0.471, 8.045], [0.262, 2.109, 10.531], [10.304, 8.426, 6.101], [4.963, 8.795, 14.384], [1.853, 0.997, 6.005], [3.411, 9.824, 12.02], [7.09, 0.974, 12.253], [4.752, 3.585, 13.601], [6.108, 7.334, 12.639], [1.666, 1.826, 11.278], [9.912, 2.078, 6.119], [6.963, 6.157, 6.062], [5.873, 5.141, 10.993], [0.923, 4.514, 9.32], [3.625, 4.202, 6.164], [1.872, 6.428, 7.563], [2.843, 9.005, 13.347], [7.79, 8.236, 9.491], [4.645, 10.751, 12.501], [5.386, 5.101, 9.408], [3.705, 8.904, 10.742], [3.558, 1.579, 7.933], [3.666, 2.724, 5.474], [5.624, 5.004, 13.576], [5.594, 1.289, 11.714], [2.435, 9.765, 15.583], [4.324, 0.111, 5.859], [2.386, 6.914, 6.079], [5.187, 4.408, 6.531], [7.48, 7.823, 7.966], [8.16, 0.217, 13.234], [4.714, 9.126, 6.404], [2.556, 3.998, 7.387], [2.018, 0.303, 11.798], [9.172, 5.973, 11.435], [6.434, 5.787, 12.303], [1.568, 2.804, 12.545], [6.7, 4.818, 6.908], [1.29, 4.928, 7.799], [10.348, 6.748, 12.201], [8.788, 9.529, 9.395], [6.438, 5.533, 23.016], [1.188, 8.287, 21.256], [0.992, 8.104, 16.268], [1.18, 5.559, 21.065], [1.642, 6.026, 17.154], [3.238, 4.021, 14.114], [9.934, 6.881, 16.071], [4.692, 8.289, 21.244], [4.69, 0.314, 21.059], [6.438, 0.283, 23.012], [7.477, 9.353, 14.066], [2.935, 5.534, 23.01], [9.94, 9.407, 21.554], [8.186, 1.57, 22.649], [8.302, 8.093, 18.032], [8.187, 6.818, 22.646], [1.516, 6.43, 19.112], [2.763, 4.447, 19.404], [3.489, 6.847, 19.042], [4.688, 1.571, 22.643], [4.686, 3.037, 21.254], [4.71, 5.109, 18.838], [7.008, 7.195, 15.187], [9.938, 7.971, 23.081], [2.3, 7.248, 14.809], [7.988, 6.303, 18.815], [6.436, 7.974, 23.068], [4.656, 8.378, 18.254], [4.688, 6.824, 22.638], [6.526, 3.199, 16.972], [6.436, 2.724, 23.078], [10.051, 5.773, 18.894], [1.184, 3.034, 21.253], [9.935, 5.53, 23.016], [8.194, 8.284, 21.256], [10.263, 4.833, 16.87], [9.933, 4.153, 21.546], [9.934, 2.722, 23.074], [6.302, 9.331, 19.44], [1.167, 8.305, 18.279], [7.984, -0.096, 18.783], [2.934, 4.155, 21.546], [8.177, 5.344, 17.166], [2.941, 7.973, 23.067], [9.496, 1.432, 16.12], [9.941, 0.281, 23.025], [8.478, 8.428, 16.022], [3.179, 9.528, 19.454], [2.935, 2.723, 23.073], [2.941, 9.406, 21.542], [8.193, 0.308, 21.068], [4.689, 5.558, 21.061], [6.489, 1.382, 19.26], [1.186, 1.57, 22.645], [2.942, 0.282, 23.01], [5.949, 6.696, 18.43], [3.833, 7.926, 16.454], [6.633, 4.293, 19.417], [2.791, 5.47, 15.583], [6.438, 4.155, 21.548], [8.184, 3.03, 21.254], [1.185, 6.82, 22.645], [9.226, 3.425, 15.811], [3.09, 2.224, 16.515], [8.185, 5.558, 21.064], [1.25, 10.304, 18.975], [1.058, 4.584, 15.165], [8.698, 1.884, 18.171], [1.183, 0.312, 21.064], [9.858, 9.857, 19.495], [6.444, 9.406, 21.543], [4.515, 0.89, 19.094], [1.486, 3.196, 14.151], [5.39, 2.908, 14.914], [5.042, 2.748, 12.288], [2.496, 1.464, 19.126], [4.252, 4.795, 16.806], [1.993, 0.921, 16.006], [4.439, 2.903, 18.424], [7.318, 4.465, 15.306], [8.468, 1.233, 14.477], [8.202, 10.319, 16.805], [0.662, 8.845, 12.132], [0.849, 1.781, 15.015], [4.777, 2.976, 16.593], [2.478, 2.977, 18.225], [7.191, 2.768, 18.521], [4.744, -0.206, 17.538], [8.46, 6.928, 10.32], [0.856, 3.483, 17.79], [4.823, 8.259, 9.481], [0.749, 0.543, 17.234]]}, "run_times": ["melt and quench of 2 cells with the learned potential PET-MAD, 64 runs (164 atoms): 3,118 to 6,490 s each on 4 vCPUs (AMD EPYC).", "r²SCAN relaxation in VASP, 128 runs (164 atoms): 824 to 10,440 s each on 16 vCPUs (AMD EPYC, Intel Xeon).", "HSE06 single point in VASP, 4 runs (164 atoms): 1,146 to 2,116 s each on 16 vCPUs (AMD EPYC)."]}